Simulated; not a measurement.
{"formula": "Th4GeSe2S", "space_group": "P2/m", "property": "relaxed structure and formation energy", "method": {"name": "r²SCAN+rVV10", "program": "our DFT code"}, "notes": ["A learned potential took the relaxation's first steps, and DFT finished it. No distortion of lower symmetry was looked for, except any that an order of spins or orbitals brings, so the crystal may be unstable against one.", "The values with spin–orbit coupling rest on a further run, with no atom moved. All the others leave it out. In our tests on ThN and ThTe, the coupling raised the formation energy by 0.01 eV per atom in our DFT code, but by 0.06 and 0.03 in VASP.", "The hull is built from a list of measured and predicted phases of these elements, in the same method. Most of those were relaxed by a learned potential and then loosely by DFT, which in a few left the potential's cell as it was.", "In our tests the cohesive energies of Th to Cm missed by up to 1 eV per atom.", "The states at the Fermi level are averaged over about 0.1 eV.", "A label such as Th1 counts that element's sites, in the structure's order.", "The formation energy is relative to fcc Th, diamond Ge, trigonal Se and orthorhombic S₈.", "Our list of phases has no other structure of this formula, so none was compared.", "Thorium has no stable isotope, so this crystal is radioactive."], "values": {"formation_energy_eV_per_atom": -1.656, "energy_above_hull_meV_per_atom": 8, "cohesive_energy_eV_per_atom": 6.4, "band_gap_eV": 0.0, "states_at_fermi_level_per_eV_per_atom": 0.65, "unenhanced_sommerfeld_coefficient_mJ_per_K2_per_mol_of_atoms": 1.54, "density_g_per_cm3": 9.54, "volume_Å3_per_atom": 25.9, "magnetic_order": "none", "formation_energy_with_spin_orbit_eV_per_atom": -1.647, "band_gap_with_spin_orbit_eV": 0.0, "states_at_fermi_level_with_spin_orbit_per_eV_per_atom": 0.62, "dimensions_of_bonding": 3, "is_polar": false, "nearest_neighbours_Å": {"Th–S": 2.87, "Th–Ge": 2.93, "Th–Se": 2.99}, "neighbours": {"Th1": "2 S at 2.88 Å, 1 Ge at 2.93 Å, 3 Se (1 at 2.99 and 2 at 3.04 Å) and 1 Th at 3.92 Å", "Th2": "1 S at 2.87 Å, 2 Ge at 2.93 Å and 3 Se (2 at 2.99 and 1 at 3.05 Å) [ThSSe₃, with angles of 87, 90, 92 and 178°]", "Ge": "6 Th at 2.93 Å [octahedron]", "Se1": "6 Th (4 at 3.04 and 2 at 3.05 Å)", "Se2": "6 Th at 2.99 Å", "S": "6 Th (2 at 2.87 and 4 at 2.88 Å)"}, "lowest_mixture_of_other_formulas": [{"formula": "Th3GeSe2", "space_group": "C2/m", "share_of_atoms": 0.75, "formation_energy_eV_per_atom": -1.527, "structure_is_from": "Alexandria"}, {"formula": "ThS", "space_group": "Fm-3m", "share_of_atoms": 0.25, "formation_energy_eV_per_atom": -2.076, "structure_is_from": "the Materials Project"}], "energy_above_that_mixture_meV_per_atom": 8}, "structure": {"cell": {"a": 7.153, "b": 4.211, "c": 7.311, "beta": 109.8}, "sites": [["Th", "2m", 0.2616, 0, 0.7665], ["Th", "2n", 0.2527, 0.5, 0.2379], ["Ge", "1a", 0, 0, 0], ["Se", "1f", 0, 0.5, 0.5], ["Se", "1g", 0.5, 0, 0.5], ["S", "1e", 0.5, 0.5, 0]], "relaxed_in": "r²SCAN+rVV10", "before_relaxation": {"source": "a calculated one from the Alexandria database", "space_group": "P2/m", "cell": {"a": 7.177, "b": 4.239, "c": 7.314, "beta": 109.94}, "sites": [["Th", "2m", 0.2609, 0, 0.7646], ["Th", "2n", 0.2536, 0.5, 0.2392], ["Ge", "1a", 0, 0, 0], ["Se", "1f", 0, 0.5, 0.5], ["Se", "1g", 0.5, 0, 0.5], ["S", "1e", 0.5, 0.5, 0]]}}, "notes_on_the_results": {"notes": ["Through its 3 Se and 2 S, Th1 shares edges with 8 Th, and corners with 9 Th (Th–S/Se–Th 88 to 180°). Through its 3 Se and 1 S, Th2 shares edges with 5 Th, and corners with 10 Th (Th–S/Se–Th 88 to 180°). That count leaves out Ge.", "No lower state came from starting with parallel spins."], "on_the_method": {"known_error": "On compounds with a large volume per atom in our tests, it missed measured formation enthalpies by 0.06 eV per atom and volumes by 1.7% on average. Its competing phases and elements may have used any of our builds. Put on one zero, their energies agreed within 0.13 meV per atom in nine of ten, but about one magnetic run in fifty ended in another state."}}, "run_times": {"relaxation_and_ground_state": ["The learned potential PET-MAD, first guess at the structure, which DFT may not use (8 atoms): 17 s on 4 vCPUs (AMD EPYC).", "Our DFT code, r²SCAN+rVV10 single point, 2 runs (8 atoms): 20 s (150 k-points, light settings) and 23 s (48 k-points, spin-polarised) on 4 vCPUs (Intel Xeon).", "Our DFT code, r²SCAN+rVV10 single point, 3 runs (8 atoms): from 11 s (420 k-points) to 16 s (150 k-points, spin-polarised, light settings) on 16 vCPUs (Intel Xeon), summing to 41 s.", "Our DFT code, r²SCAN+rVV10 relaxation (8 atoms, 200 k-points, 5 steps): 22 s on 16 vCPUs (Intel Xeon).", "Our DFT code, r²SCAN+rVV10 single point with band energies (8 atoms, 240 k-points, bands at 324 k-points): 21 s on 16 vCPUs (Intel Xeon).", "Our DFT code, r²SCAN+rVV10 single point with density of states (8 atoms, 96 k-points, 768-point k-mesh for the density of states): 10 s on 16 vCPUs (Intel Xeon).", "Our DFT code, r²SCAN+rVV10+SOC single point with density of states (8 atoms, 96 k-points, 768-point k-mesh for the density of states): 61 s on 16 vCPUs (Intel Xeon).", "Together these used 45 vCPU-minutes."]}}